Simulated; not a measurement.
{"title": "ClF₃ breaking the Si–N back bond of (*N)₃SiF, on amorphous Si₃N₄ with 4.3 F and 4.3 NH per nm², at site 1", "sort": "cleavage of a back bond", "process": "chemical etching, by neutral molecules or atoms in a vacuum, with no ions, light or solvent", "equation": "(*N)₃SiF + ClF₃(g) → (*N)₂SiF₂ + *N(ClF₂)", "notation": "A star marks an atom that is bound to the rest of the solid, a dot a dangling bond, and (g) one molecule or atom in the gas.", "surface": "amorphous Si₃N₄ with 4.3 F and 4.3 NH per nm². The values are those of this slab's site 1 alone, and a glass's other sites can differ widely, even with the same formula.", "molecules": ["ClF₃, chlorine trifluoride"], "series": [{"series": "A molecule breaks one of a surface atom's bonds (the proton's relay: none; the surface: amorphous Si₃N₄ with 4.3 F and 4.3 NH per nm²; the site: 1; the bond: to *N (a back bond); the atom's end groups: F; the atom's bonds to the solid: 3)", "what_changes": "the etchant", "here": "ClF₃"}, {"series": "A molecule breaks one of a surface atom's bonds (the etchant: ClF₃; the proton's relay: none; the atom's end groups: F; the atom's bonds to the solid: 3; the kind of bond: one to the solid)", "what_changes": "the surface and its site, and where an atom has unlike bonds the one that breaks", "here": "amorphous Si₃N₄ with 4.3 F and 4.3 NH per nm²; site 1; (*N)₃SiF; bond to *N (a back bond)"}, {"series": "A molecule breaks one of a surface atom's bonds (the etchant: ClF₃; the proton's relay: none; the surface: amorphous Si₃N₄ with 4.3 F and 4.3 NH per nm²; the site: 1; the atom's end groups at first: F; the kind of bond: one to the solid; the earlier steps' gas: HF)", "what_changes": "the number of earlier steps on that atom", "here": "0, (*N)₃SiF, bond to *N (a back bond)"}], "method": {"slab": "The slab was cut from a glass that learned NEP potentials quenched from the melt, and that r²SCAN+rVV10 relaxed to zero stress. Its lower part is held, and the cut bonds there are capped with H. The learned PET-MAD-S 1.6 annealed both the glass and the slab's top, and r²SCAN+rVV10 then chose among several forms. For this record DFT relaxed all but the 39 held atoms of the slab's 95 (Si₃₁N₄₁H₁₈F₅), in a periodic cell of 10.73 by 10.87 Å at 87° (1.16 nm²) that is 22.5 Å high. The cell's sides and the held atoms' places were set beforehand, with our DFT code, another plane-wave PAW code.", "dft": "Plane-wave PAW DFT in VASP 6.6.1, with a cutoff of 500 eV, the Γ point alone, Gaussian smearing of 0.01 eV and a dipole correction. Each gas is one molecule in a box, at the same cutoff. The PAW datasets are VASP's Cl_h, F_GW_new, H_GW, N_GW_new and Si, whose projectors are applied in real space on slabs. Structures were converged on r²SCAN+rVV10's own forces, to 0.03 eV/Å unless a doubt says otherwise, by our optimiser, in which a learned potential only chooses the next point. Each energy is then a single point from a fresh start, with its total moment held at a whole number. Where a closed shell on a slab had orbitals that polarise easily, or a narrow gap, a start with opposed moments was tried too, and a triplet if that won, if the gap was narrow or, in r²SCAN+rVV10, if one atom had filled and empty levels close together. A molecule with a small gap was tried at other total moments. Other methods began from r²SCAN+rVV10's moments, and on a slab kept an open shell's total. The lowest state is given, and that search can miss a lower one. The values in HSE06-D3(BJ), rev-vdW-DF2 and RPBE are such single points on r²SCAN+rVV10's structures, and not those methods' own minima or saddles. RPBE has no dispersion term, so can put a state that dispersion binds, as it does a large adsorbed molecule, far too high. Short launches in RPBE start each run, seed its spins, and print the charges of r²SCAN+rVV10's orbitals, which they then hold still. Their energies and forces, of which VASP can warn, aren't used. HSE06's exact exchange is on VASP's coarser grid (PRECFOCK = Fast), which by an estimate puts about 1% of such cases off by 0.02 to 0.05 eV, or over 10% of a small value.", "search": "Paths were searched with the potential PET-MAD (PET-MAD-S 1.6, learned from r²SCAN without spin), with D3(BJ) added. From 6 choices of reacting atoms it relaxed 80 poses with the bonds half made, tried to climb from 9 of them to saddles, and drove the bonds from 26 other starts, and found 0 paths. A path, or another reaction altogether, may exist. Beside those counts, a second search from 27 new starts, with another learned potential, offered DFT no further path. Paths that begin after some other reaction were refused. Products with no other broken bond were also sought from every side of the bond. A further try sought open lines along which to lead the etchant to the bond, but none looked promising in PET-MAD, so DFT followed none.", "zero_point_terms": "They are harmonic, from the vibrations of 11 atoms at and around the reacting bonds, with all the others held. DFT's are from central differences of 0.03 Å, which soften the turning of an X–H, so that a free H₂'s or HF's reads up to about 200i cm⁻¹. "}, "known_errors": ["Where 17 saddles from the same search were set against experiments, mostly for small molecules on silicon and metals, r²SCAN+rVV10's energy from the gas was off by 0.38 eV on average (70% of their mean size), and too low in 16. Against seven measured activation energies of eliminations from silanes, halodisilanes and germanes in the gas, r²SCAN+rVV10 with zero-point terms was off by 0.18 eV on average (8%), and missed our mark on the changes between like reactions (0.28 eV off, or about 100% of their mean size). On those molecules ωB97M-V (7%) and CCSD(T) (5%) met our marks. The highest step of one atom's removal didn't predict the measured activation energies of eight whole etches of Si and SiO₂, and missed our mark. Three of those, all by halogens or their atoms, had a stage for which no path to a stable product was found, and the other five were off by 0.8 eV on average (about 80%). These checks, and any counts of repeated searches, are from calculations in our DFT code, another code. The quickest 26 of 28 steps that were searched afresh in both codes had the same sort of outcome, though in one a search found only a part of the path. Their r²SCAN+rVV10 barriers and other energies differed by a mean 0.018 eV (under 2%), and by at most 0.05 eV but for two reaction energies (0.13 and 0.28 eV), whose searches probably found different products. The other 2 weren't compared.", "In a random 44 steps with a whole barrier, a harder search from another seed moved that by a mean 0.04 eV (3%), and lowered no highest saddle by over 0.05 eV, but in two it found only a barrier 0.3 or 0.5 eV (5 or 48%) higher. Of eight with a partial or stray path, it lowered one by 1.05 eV (75% of those barriers' mean). Of 11 with no barrier, it gave a saddle in one. ", "Energies are electronic ones, extrapolated to no smearing, with no zero-point, thermal or entropy terms and no spin–orbit coupling. They hold for this slab and coverage, and the slab's size wasn't varied for this case."], "doubts": ["In this step both of the molecule's halves form new bonds. A step in which one atom is taken and the rest escapes as a radical wasn't searched, and may be easier.", "This is one patch of 1.2 nm² of one glass, whose sites differ from each other and from other patches'. Its top has tetrahedra that share an edge, which may be unusually reactive."], "reacting_bonds": {"mechanism_searched": "The reacting Si atom gains F, and the N atom from which it parts gains ClF₂.", "where_the_product's_search_began": "directly", "bonds_to_form": ["Si71–F98", "N70–Cl96"], "bonds_to_break": ["F98–Cl96", "Si71–N70"]}, "outcome": "No path for this step was found, so the barrier is unknown. The search ended thus: “The search with the potential found no path.” The product is the lowest that a separate search with the potential found, relaxed by DFT.", "values": [{"quantity": "barrier", "definition": "No path was found.", "eV": null}, {"quantity": "reaction energy", "definition": "The energy of the surface after the step less that of the reactants apart. It's negative where the step releases energy.", "eV": {"r²SCAN+rVV10": -2.34, "HSE06-D3(BJ)": -2.11, "rev-vdW-DF2": -2.0, "RPBE": -0.93}, "agreement": "The slab's 3 methods with dispersion agree on the sign, and span 0.34 eV, or 15% of r²SCAN+rVV10's value. RPBE, without dispersion, has the same sign as r²SCAN+rVV10.", "zero_point_term_to_add_eV": {"r²SCAN+rVV10": 0.05}}], "states": {"about": "All of these are r²SCAN+rVV10's, unless a key names another method. An atom's number is its place in the cell, and a bonded neighbour is any atom within about 1.3 times the sum of the covalent radii, which at a saddle can be a mere contact. Energies count from the surface before the step, with any arriving gas far away. A slab's gap and edges are those of the whole thin slab at its k-points, surface states and underside included, so they aren't the material's own. Where a molecule has no bound empty level, its LUMO is a state of its box. The dipole is the whole cell's, and is positive where its positive end is on top. Bader's charges are from VASP's smooth valence density, in basins that critic2 found, and in tests lay up to 0.23 e from those of our DFT code (about 6% of Si's, and 10% of H's). ", "in_order": [{"state": "the surface before the step", "is": "a minimum", "lengths_Å": {"Si71–N70": 1.77}, "bonded_neighbours_Å": {"N70": "Si69 1.74, Si71 1.77, Si60 1.79", "Si71": "F95 1.58, N66 1.73, N70 1.77, N58 1.80"}, "bader_charges_e": {"N70": -2.29, "Si71": 3.12}, "gap_eV": {"r²SCAN+rVV10": 4.04, "HSE06-D3(BJ)": 4.96}, "band_edges_from_the_vacuum_eV": {"r²SCAN+rVV10": {"highest_filled": -6.24, "lowest_empty": -2.2}, "HSE06-D3(BJ)": {"highest_filled": -6.93, "lowest_empty": -1.96}}, "dipole_e_Å": -0.63}, {"state": "the arriving gas", "is": "a molecule of ClF₃", "lengths_Å": {"F98–Cl96": 1.61}, "bonded_neighbours_Å": {"Cl96": "F98 1.61, F97 1.72, F99 1.72", "F98": "Cl96 1.61"}, "bader_charges_e": {"Cl96": 1.3, "F98": -0.36}, "homo_lumo_gap_eV": {"r²SCAN+rVV10": 3.45, "HSE06-D3(BJ)": 5.15}}, {"state": "the surface after the step", "is": "a minimum", "energy_eV": -2.34, "lengths_Å": {"Si71–F98": 1.57, "N70–Cl96": 1.67, "F98–Cl96": 2.81, "Si71–N70": 3.0}, "bonded_neighbours_Å": {"N70": "Cl96 1.67, Si69 1.76, Si60 1.77", "Si71": "F98 1.57, F95 1.59, N58 1.74, N66 1.75", "Cl96": "N70 1.67, F99 1.76, F97 1.85", "F98": "Si71 1.57"}, "bader_charges_e": {"N70": -1.5, "Si71": 3.17, "Cl96": 0.91, "F98": -0.84, "sum over the atoms from the gas": -0.98}, "gap_eV": {"r²SCAN+rVV10": 3.21, "HSE06-D3(BJ)": 4.38}, "band_edges_from_the_vacuum_eV": {"r²SCAN+rVV10": {"highest_filled": -6.65, "lowest_empty": -3.44}, "HSE06-D3(BJ)": {"highest_filled": -7.33, "lowest_empty": -2.95}}, "dipole_e_Å": -0.88}]}, "structures": {"about": "Positions in Å of the reacting groups and the atoms that hold them, with the vacuum along +z. The minima and saddles are r²SCAN+rVV10's. The slab is periodic in its plane, so two bonded atoms may be printed a cell apart.", "the surface before the step": "N58 0.34 12.21 12.25; Si60 4.37 10.71 12.27; N66 2.80 13.56 12.57; Si69 2.13 9.36 12.86; N70 2.93 10.84 13.31; Si71 1.86 12.25 13.21; F95 1.39 12.63 14.67", "the surface after the step": "N58 0.08 12.39 12.25; Si60 4.58 10.60 12.13; N66 2.64 13.54 12.60; Si69 2.21 9.25 12.95; N70 3.36 10.51 13.41; Si71 1.33 12.72 13.41; F95 0.84 13.86 14.40; Cl96 3.90 10.46 14.99; F97 3.89 8.62 14.93; F98 1.36 11.52 14.43; F99 3.93 12.22 15.10"}, "run_times": ["search for the lowest product with the learned potential PET-MAD and D3(BJ), 2 runs (99 atoms): 438 to 493 s each on 16 vCPUs (AMD EPYC).", "search for the step's paths with the learned potential PET-MAD and D3(BJ), 2 runs (99 atoms): 4,509 to 7,008 s each on 16 vCPUs (AMD EPYC).", "starts for a second search with the learned potential PET-MAD and D3(BJ), 2 runs (99 atoms): 356 to 379 s each on 8 vCPUs (AMD EPYC, Intel Xeon).", "searches for saddles and their ends with a learned potential, and not DFT, 2 runs (99 atoms): 153 to 211 s each on one shared H100.", "r²SCAN+rVV10 relaxation in VASP, with the learned potential PET-MAD choosing the steps (95 atoms): 328 s on 16 vCPUs (AMD EPYC).", "r²SCAN+rVV10 single point in VASP, after a rough start in RPBE, 15 runs (95 to 99 atoms): 155 to 1,810 s each on 32 vCPUs (AMD EPYC, Intel Xeon).", "r²SCAN+rVV10 relaxation of a molecule in VASP, with the learned potential PET-MAD choosing the steps (4 atoms): 225 s on 8 vCPUs (Intel Xeon).", "r²SCAN+rVV10 single point of a molecule in VASP, after a rough start in RPBE (4 atoms): 160 s on 8 vCPUs (AMD EPYC).", "r²SCAN+rVV10 relaxation in VASP, with the learned potential PET-MAD choosing the steps, 7 runs (95 to 99 atoms): 179 to 676 s each on 32 vCPUs (AMD EPYC, Intel Xeon).", "rev-vdW-DF2 single point of a molecule in VASP, after a rough start in RPBE (4 atoms): 90 s on 8 vCPUs (AMD EPYC).", "RPBE single point of a molecule in VASP, after a rough start in RPBE (4 atoms): 54 s on 8 vCPUs (AMD EPYC).", "HSE06-D3(BJ) single point of a molecule in VASP, after a rough start in RPBE (4 atoms): 32 s on 8 vCPUs (AMD EPYC).", "rev-vdW-DF2 single point in VASP, after a rough start in RPBE, 6 runs (95 to 99 atoms): 103 to 1,337 s each on 16 vCPUs (AMD EPYC, Intel Xeon).", "RPBE single point in VASP, after a rough start in RPBE, 6 runs (95 to 99 atoms): 134 to 848 s each on 16 vCPUs (AMD EPYC, Intel Xeon).", "HSE06-D3(BJ) single point in VASP, after a rough start in RPBE, 6 runs (95 to 99 atoms): 242 to 1,265 s each on 32 vCPUs (AMD EPYC, Intel Xeon).", "r²SCAN+rVV10 force constants by finite differences in VASP, 6 runs (95 to 99 atoms): 611 to 7,731 s each on 32 vCPUs (AMD EPYC, Intel Xeon).", "r²SCAN+rVV10 force constants by finite differences in VASP (4 atoms): 661 s on 8 vCPUs (AMD EPYC).", "r²SCAN+rVV10 search for saddles and their ends in VASP, with the learned potential PET-MAD choosing the steps, 2 runs (99 atoms): 28,468 to 87,662 s each on 32 vCPUs (AMD EPYC, Intel Xeon).", "search for open lines to the bond with the learned potential PET-MAD and D3(BJ) (99 atoms): 821 s on 16 vCPUs (AMD EPYC).", "search for an intact product with the learned potential PET-MAD and D3(BJ) (99 atoms): 432 s on 16 vCPUs (Intel Xeon)."]}